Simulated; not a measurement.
{"series": "Loss of X from Ir(C2H4)2X as a radical, in the gas", "what_changes": "the ligand X", "about": "These values are gathered from the members' own records, and the series may have further members that aren't given here. A pair of members is compared in the methods that have both. The methods disagree on it if two put it in opposite orders, each by more than any stated margin, and it's otherwise too close to tell if one is within that margin. Signs are counted likewise. A percentage is null where the mean size is within the margin. Agreement between methods doesn't show that they're right.", "quantities": [{"quantity": "the reaction's enthalpy at 298 K, in kJ/mol", "methods_and_checks": ["Single points, in Gaussian bases, on PBE0-D3(BJ) structures, with shared vibrational and spin–orbit terms. CCSD(T) is in a triple-zeta basis, with MP2's correction to quadruple zeta. A member may never have been made. The check that follows covers only the members that are marked as within it. On 30 measured transition metals' bond enthalpies (nearly all to F, Cl or methyl, and none of them to Zr or Hf), ωB97M-V is off by a mean of 18 kJ/mol (4.8%), and passes the marks that were set beforehand."], "members": [{"member": "IrCp(C2H4)2 (X = Cp)", "note": "The reaction energy by ωB97M(2) lies 47 kJ/mol outside the range of ωB97M-V, PBE0-D3(BJ) and r²SCAN-D4. Either side may be wrong, as where one determinant describes a species badly.", "ωB97M-V": 352.7, "PBE0-D3(BJ)": 353.3, "r²SCAN-D4": 336.0, "ωB97M(2)": 399.8, "CCSD(T)": 371.5}, {"member": "Ir(MeCp)(C2H4)2 (X = MeCp, methylcyclopentadienyl)", "note": "The reaction energy by ωB97M(2) lies 49 kJ/mol outside the range of ωB97M-V, PBE0-D3(BJ) and r²SCAN-D4. Either side may be wrong, as where one determinant describes a species badly.", "ωB97M-V": 347.5, "PBE0-D3(BJ)": 347.0, "r²SCAN-D4": 328.9, "ωB97M(2)": 396.4, "CCSD(T)": 369.3}, {"member": "Ir(EtCp)(C2H4)2 (X = EtCp, ethylcyclopentadienyl)", "note": "The reaction energy by ωB97M(2) lies 49 kJ/mol outside the range of ωB97M-V, PBE0-D3(BJ) and r²SCAN-D4. Either side may be wrong, as where one determinant describes a species badly.", "ωB97M-V": 351.7, "PBE0-D3(BJ)": 350.4, "r²SCAN-D4": 331.7, "ωB97M(2)": 400.7, "CCSD(T)": 373.2}, {"member": "Ir(C5Me5)(C2H4)2 (X = C5Me5, pentamethylcyclopentadienyl)", "note": "The reaction energy by ωB97M(2) lies 53 kJ/mol outside the range of ωB97M-V, PBE0-D3(BJ) and r²SCAN-D4. Either side may be wrong, as where one determinant describes a species badly.", "ωB97M-V": 357.6, "PBE0-D3(BJ)": 351.1, "r²SCAN-D4": 330.5, "ωB97M(2)": 410.4, "CCSD(T)": 382.1}, {"member": "Ir(allyl)(C2H4)2 (X = allyl, allyl)", "note": "The reaction energy by ωB97M(2) lies 37 kJ/mol outside the range of ωB97M-V, PBE0-D3(BJ) and r²SCAN-D4. Either side may be wrong, as where one determinant describes a species badly. The DFT code warned of allyl in CCSD(T) (reference not lowest), so that method's value is less sure.", "ωB97M-V": 259.0, "PBE0-D3(BJ)": 262.2, "r²SCAN-D4": 251.9, "ωB97M(2)": 299.4, "CCSD(T)": 279.2}, {"member": "Ir(hfac)(C2H4)2 (X = hfac, hexafluoroacetylacetonato)", "ωB97M-V": 382.4, "PBE0-D3(BJ)": 387.0, "r²SCAN-D4": 395.1, "ωB97M(2)": 418.4, "CCSD(T)": 403.0}, {"member": "Ir(thd)(C2H4)2 (X = thd, 2,2,6,6-tetramethyl-3,5-heptanedionato)", "ωB97M-V": 369.4, "PBE0-D3(BJ)": 371.3, "r²SCAN-D4": 377.1, "ωB97M(2)": 407.2}, {"member": "Ir(Me-amd)(C2H4)2 (X = Me-amd, N,N'-dimethylacetamidinato)", "note": "ωB97M-V's reaction energy is 27 kJ/mol below CCSD(T)'s 391 (both electronic), so the main value is unsure. The DFT code warned of Me-amd in CCSD(T) (reference not lowest), so that method's value is less sure. Its own record has more doubts.", "ωB97M-V": 322.8, "PBE0-D3(BJ)": 324.6, "r²SCAN-D4": 318.5, "ωB97M(2)": 364.0, "CCSD(T)": 350.0}, {"member": "Ir(iPr-amd)(C2H4)2 (X = iPr-amd, N,N'-diisopropylacetamidinato)", "note": "ωB97M-V's reaction energy is 28 kJ/mol below CCSD(T)'s 395 (both electronic), so the main value is unsure. Its own record has more doubts.", "ωB97M-V": 326.5, "PBE0-D3(BJ)": 326.2, "r²SCAN-D4": 317.4, "ωB97M(2)": 367.3, "CCSD(T)": 354.0}], "agreement": {"margin": 4.0, "all methods": {"on_each_member's_sign": {"agree": 9, "disagree": 0}, "on_each_pair's_order": {"agree": 28, "disagree": 1, "too_close_to_tell": 7}}, "PBE0-D3(BJ) against ωB97M-V": {"on_each_member's_sign": {"agree": 9, "disagree": 0}, "on_each_pair's_order": {"agree": 31, "disagree": 0, "too_close_to_tell": 5}, "mean_difference": 0.389, "mean_absolute_difference_as_percent_of_the_mean_size": 0.7, "mean_absolute_difference_in_changes_between_members_as_percent_of_their_mean_size": 9.2}, "r²SCAN-D4 against ωB97M-V": {"on_each_member's_sign": {"agree": 9, "disagree": 0}, "on_each_pair's_order": {"agree": 30, "disagree": 1, "too_close_to_tell": 5}, "mean_difference": -9.17, "mean_absolute_difference_as_percent_of_the_mean_size": 4.0, "mean_absolute_difference_in_changes_between_members_as_percent_of_their_mean_size": 40.0}, "ωB97M(2) against ωB97M-V": {"on_each_member's_sign": {"agree": 9, "disagree": 0}, "on_each_pair's_order": {"agree": 32, "disagree": 0, "too_close_to_tell": 4}, "mean_difference": 43.8, "mean_absolute_difference_as_percent_of_the_mean_size": 12.8, "mean_absolute_difference_in_changes_between_members_as_percent_of_their_mean_size": 17.7}, "CCSD(T) against ωB97M-V": {"on_each_member's_sign": {"agree": 8, "disagree": 0}, "on_each_pair's_order": {"agree": 24, "disagree": 0, "too_close_to_tell": 4}, "mean_difference": 22.8, "mean_absolute_difference_as_percent_of_the_mean_size": 6.7, "mean_absolute_difference_in_changes_between_members_as_percent_of_their_mean_size": 9.6}}}]}